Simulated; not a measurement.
{"formula": "MgCo3Ga2", "space_group": "P4/mmm", "property": "magnetic ordering temperature, exchange couplings and magnons", "method": {"name": "r²SCAN linear response, with a classical Monte Carlo", "program": "The DFT code and UppASD 6.0.2"}, "notes": ["The spins are turned slightly, with all the electrons free to relax, and the energy is mapped on E = −Σ J e·e over pairs of unit vectors, so a positive J favours parallel spins.", "The model leaves out anisotropy, which can hold a collinear order against a small gain.", "The Curie–Weiss temperature is much rougher than an ordering temperature, and can have the wrong sign where couplings compete.", "A coupling's neighbours are the number of such pairs that an atom of its first site has, on average.", "An element's sites are numbered as they come in the structure.", "The remaining notes are on the crystal's structure and ground state.", "r²SCAN puts the magnetic metals Cr, Fe and Co too low in energy beside many of their compounds, so one that has been made can seem unstable, most of all where that element is among its competing phases.", "r²SCAN can give a metal moments that are too large, or that the real one lacks, and can choose the wrong order."], "caution": "Some of these results are doubtful; see the notes after them.", "values": {"neel_temperature_K": null, "mean_field_temperature_K": null, "curie_weiss_temperature_K": -863, "model_keeps_the_order": false, "magnon_bandwidth_meV": null, "mean_spins_with_what_they_induce_μB": {"Co1": 0.87, "Co2": 0.9}, "chief_couplings": [{"pair": "Co1–Co2", "distance_Å": 2.71, "neighbours": 2, "spins": "opposed", "J_meV": -28.6}, {"pair": "Co1–Co2", "distance_Å": 4.0, "neighbours": 8, "spins": "half opposed", "J_meV": -7.0}, {"pair": "Co1–Co1", "distance_Å": 2.94, "neighbours": 2, "spins": "opposed", "J_meV": -11.4}, {"pair": "Co1–Co1", "distance_Å": 2.94, "neighbours": 2, "spins": "parallel", "J_meV": 8.7}, {"pair": "Co1–Co1", "distance_Å": 4.15, "neighbours": 4, "spins": "opposed", "J_meV": -8.0}, {"pair": "Co2–Co2", "distance_Å": 2.94, "neighbours": 2, "spins": "opposed", "J_meV": -32.9}, {"pair": "Co2–Co2", "distance_Å": 2.94, "neighbours": 2, "spins": "parallel", "J_meV": 7.3}, {"pair": "Co2–Co2", "distance_Å": 3.25, "neighbours": 1, "spins": "opposed", "J_meV": -28.6}, {"pair": "Co2–Co2", "distance_Å": 4.15, "neighbours": 4, "spins": "opposed", "J_meV": -7.0}, {"pair": "Co2–Co2", "distance_Å": 5.42, "neighbours": 1, "spins": "parallel", "J_meV": -21.0}]}, "structure": {"cell": {"a": 2.938, "c": 8.676}, "sites": [["Mg", "1a", 0, 0, 0], ["Co", "1d", 0.5, 0.5, 0.5], ["Co", "2h", 0.5, 0.5, 0.1876], ["Ga", "2g", 0, 0, 0.3359]], "relaxed_in": "r²SCAN", "starting_structure": "a calculated one from the Alexandria database"}, "ground_state": {"method": "r²SCAN", "program": "dft", "energy_above_hull_meV_per_atom": 102, "magnetic_order": "antiferromagnetic"}, "notes_on_the_results": {"notes": ["In this calculation it is a metal.", "All of one atom's couplings add up to: Co1 +137, Co2 +135 meV. In such a sum each counts as positive where it favours this order. The model fades them out between 12 and 24 Å, and each sum is of the faded ones, though the chief couplings are given whole. Pairs that the crystal's symmetry relates have different couplings in this order, which no Heisenberg model on a rigid lattice would give. One cause may be that the order strains the cell, so that the pairs' lengths differ from those listed by up to 0.06 Å. The couplings are therefore averaged for all but the magnons, and then add up to: Co1 +87.7, Co2 +53.3 meV. In the model, parallel spins lie 144 meV per spin above this order, with the structure held.", "Cooled in UppASD, the model ends in a spiral or canted state, 3.2 meV per spin below this order. That gain is 9.0% of the cooled state's energy. In that state the Co2–Co2 pairs at 5.42 Å that are parallel in this order have a mean cosine of −0.40, and the Co2–Co2 pairs at 5.88 Å that are parallel in this order have a mean cosine of −0.40.", "In a classical Monte Carlo (UppASD) the cooled state orders at 130 K, against 285 K in mean field. Since that state isn't the collinear order that was calculated, neither of its temperatures is given as a value. Couplings from small turns may not hold so far from the calculated order, so they suggest only that turning some spins would lower it. In one direction its order has next to no stiffness, since its layers or chains are hardly coupled or since couplings cancel, and a lone layer or chain of such spins never quite orders. So the Monte Carlo's figure is only an estimate: the temperature at which the order spreads across the finite sample that was simulated, or across one of its layers. Whether and where the real crystal orders would depend on its anisotropy and on quantum fluctuations, which are left out.", "The response is on a k-mesh of 576 points, with a smearing of 0.1 eV.", "A metal's distant couplings converge slowly. In our test on 142 metals of up to 16 atoms, by the force theorem, a k-mesh 1.5 times as fine, with the couplings faded out by 36 Å, changed the mean-field temperature by a median 1%. It changed those stiffnesses and magnon speeds that we would give as values by a median 3%, and one in ten by over 14%, and it reversed the order's stability against small turns in 9 of the metals.", "The remaining notes are on the crystal's structure and ground state.", "In its magnetic order, a distortion strains the crystal by up to 2.2%, which is averaged out in the structure that is given."]}, "run_times": {"this_property": ["r²SCAN single point (12 atoms, 112 k-points, spin-polarised, light settings): 8 s on 4 vCPUs (AMD EPYC).", "r²SCAN single point with exchange couplings (12 atoms, 576 k-points, spin-polarised): 7.6 min on 16 vCPUs (Intel Xeon).", "UppASD, classical Heisenberg Monte Carlo temperature scan with the model's ground state and spin waves (6 spins and 6,976 couplings per cell, supercells of some thousands of spins): 13 min on 4 vCPUs (AMD EPYC).", "Together these used 2.9 vCPU-hours."]}}